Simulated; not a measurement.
{"formula": "Sc3CoPt2", "space_group": "Cmmm", "property": "magnetic moments under pressure", "method": {"name": "r²SCAN, from cells of slightly less and more volume with the shape and atoms relaxed, at 0 K", "program": "dft", "known_error": "In our tests of r²SCAN on three strongly magnetic metals, the net moment's fall with pressure was within 12% of the measured one in two of them, but three times too small in YFe₂, and in 29 crystals whose d ln m/d ln V was 1 or more, another meta-GGA found no magnetic order in half, and typically differed by a factor of two in the rest."}, "notes": ["The values leave out spin–orbit coupling.", "The remaining notes are on the crystal's structure and ground state.", "r²SCAN puts the magnetic metals Cr, Fe and Co too low in energy beside many of their compounds, so one that has been made can seem unstable, most of all where that element is among its competing phases.", "r²SCAN can give a metal moments that are too large, or that the real one lacks, and can choose the wrong order."], "structure": {"cell": {"a": 4.605, "b": 13.82, "c": 6.446}, "sites": [["Sc", "4k", 0, 0, 0.2474], ["Sc", "8n", 0, 0.3309, 0.2443], ["Co", "4i", 0, 0.1666, 0], ["Pt", "2b", 0.5, 0, 0], ["Pt", "2c", 0.5, 0, 0.5], ["Pt", "4j", 0, 0.1647, 0.5]], "relaxed_in": "r²SCAN", "starting_structure": "a calculated one from the Alexandria database"}, "values": {"log_moment_slope_with_log_volume": 1.26, "hydrostatic_bulk_modulus_GPa": 134}, "ground_state": {"method": "r²SCAN", "program": "dft", "energy_above_hull_meV_per_atom": 2, "magnetic_order": "ferromagnetic"}, "notes_on_the_results": {"notes": ["With 2% less and more volume (steps of 0.02 in ln V), and the shape and atoms relaxed, in the same magnetic order, the pressure changes by +2.80 and −2.56 GPa, which is a bulk modulus of 134 GPa. Each 1% of volume changes a by 0.32%, b by 0.32% and c by 0.35%.", "The integral of the spin density's size, which is 0.39 μB per atom, changes by −2.51% when squeezed and by +2.51% when stretched, so d ln m/d ln V is 1.26. The net moment changes by +0.007 and −0.008 μB per formula unit."]}, "run_times": {"this_property": ["r²SCAN relaxation in a fixed cell, 6 runs (12 atoms, 432 k-points, spin-polarised): from 24 s (2 steps) to 81 s (3 steps) on 16 vCPUs, summing to 4.5 min."]}}